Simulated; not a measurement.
{"formula": "OsOBrCl", "space_group": "Imm2", "property": "electric field gradients and quadrupole couplings", "method": {"name": "r²SCAN+rVV10", "program": "dft", "known_error": "These runs use the DFT code's usual PAW data, as the ground state did."}, "notes": ["The gradients are for atoms at rest. Vzz is the tensor's principal value of largest size. A coupling is the size of eQVzz/h, for the isotope's tabulated quadrupole moment Q (Stone, IAEA, INDC(NDS)-0833, 2021).", "Spin–orbit coupling is left out, which can move the gradients at and beside Os. In our tests it moved some heavy elements' by next to nothing, and Bi's in Bi₂Se₃ by over half.", "We haven't compared a gradient at Os with measurement, so the known error doesn't cover it.", "The gradients are those of the magnetic state, whose order, uneven filling of the orbitals or slight distortion can give a site a gradient or an asymmetry that the structure's symmetry forbids. Where it makes a site's atoms differ, the largest is given. An NQR line leaves out the hyperfine field of that order, which would split it.", "The gradient at Os depends on how its open d shell is filled, which spin–orbit coupling, left out here, can change. In our tests on four salts of Fe with nearly degenerate d orbitals, the splittings were mostly 1.6 to 3 times too large.", "The remaining notes are on the crystal's structure and ground state.", "Without a U, the gap in r²SCAN+rVV10 of a compound with moments on an open d shell can be several times too narrow.", "The magnetic orders were compared without spin–orbit coupling, which is strong on Os, and can change which is lowest.", "r²SCAN+rVV10 can choose the wrong magnetic order, or give one to a crystal that really has none."], "caution": "The crystal's structure or ground state is in some doubt; see the notes after the results.", "values": {"sites": {"Os": {"Vzz_1e21_V_per_m2": -36.3, "asymmetry": 0.19, "Vzz_axis": "along b (towards a neighbouring O)", "isotope": "189Os", "quadrupole_coupling_size_MHz": 755, "highest_NQR_line_MHz": 380}, "O": {"Vzz_1e21_V_per_m2": 2.75, "asymmetry": 0.08, "isotope": "17O", "quadrupole_coupling_size_MHz": 1.7, "highest_NQR_line_MHz": 0.51}, "Br": {"Vzz_1e21_V_per_m2": -45.5, "asymmetry": 0.33, "isotope": "79Br", "quadrupole_coupling_size_MHz": 340, "highest_NQR_line_MHz": 173}, "Cl": {"Vzz_1e21_V_per_m2": -19.3, "asymmetry": 0.55, "isotope": "35Cl", "quadrupole_coupling_size_MHz": 38.1, "highest_NQR_line_MHz": 20.0}}}, "structure": {"cell": {"a": 3.679, "b": 3.699, "c": 11.446}, "sites": [["Os", "2a", 0, 0, 0], ["O", "2b", 0, 0.5, 0.0011], ["Br", "2b", 0, 0.5, 0.3513], ["Cl", "2b", 0, 0.5, 0.6374]], "relaxed_in": "r²SCAN+rVV10", "starting_structure": "a calculated one from the Open Quantum Materials Database"}, "ground_state": {"method": "r²SCAN+rVV10", "program": "dft", "energy_above_hull_meV_per_atom": 2, "magnetic_order": "antiferromagnetic"}, "notes_on_the_results": {"notes": ["By Löwdin's projections in the DFT code, Os's d orbitals hold 6.37 electrons, and dxy + dx²−y² − (dxz + dyz)/2 − dz² is +0.60, with z along the axis of Vzz. These counts move charge from anions to cations, so they compare only between sites with like neighbours, and to about 0.03 electron. A positive imbalance makes Vzz more positive, but uneven p orbitals, which aren't counted, often outweigh it.", "The remaining notes are on the crystal's structure and ground state.", "By the formula's charges, its Os has four 5d electrons, and in an octahedron spin–orbit coupling usually leaves such an ion with no moment (J = 0). So the real crystal may well have no moments on Os, and no order of them. In our tests K₂OsBr₆ and Ba₂YIrO₆ kept their moments even with the coupling, though both are really non-magnetic (Warzanowski et al., doi:10.1103/PhysRevB.108.125120, 2023; and Hammerath et al., arXiv:1707.06027, 2017)."]}, "run_times": {"this_property": ["r²SCAN+rVV10 single point with electric field gradients (8 atoms, 1,600 k-points, spin-polarised): 80 s on 16 vCPUs (Intel Xeon).", "r²SCAN+rVV10 single point (8 atoms, 1,600 k-points, spin-polarised): 65 s on 16 vCPUs (AMD EPYC).", "Together these used 39 vCPU-minutes."]}}